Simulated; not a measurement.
{"formula": "C17H16OS", "space_group": "P-1", "property": "relaxed structure and formation energy", "method": {"name": "r²SCAN+rVV10", "program": "dft", "known_error": "On molecular and organic crystals with hydrogen in our tests, none with a Hubbard U, it put 14 formation energies 0.1 eV per atom below their measured enthalpies, and made volumes 5% too small, on average. Its competing phases and elements may have used any of our builds. Put on one zero, their energies agreed within 0.13 meV per atom in nine of ten, but about one magnetic run in fifty ended in another state."}, "notes": ["The hull is built from a list of measured and predicted phases of these elements, in the same method. Most of those were relaxed by a learned potential and then loosely by DFT, which in a few left the potential's cell as it was.", "The formation energy leaves out zero-point energy, which matters with so much hydrogen.", "The cohesive energy is relative to free atoms, and not to free molecules.", "An organic compound can lie far above the hull and still keep, since its bonds change only over high barriers.", "The groups are judged by their atoms' distances, and leave out bonds to metals.", "A label such as C1 counts that element's sites, in the structure's order.", "The formation energy is relative to graphite, H₂ molecules, O₂ molecules and orthorhombic S₈.", "Our list of phases has no other structure of this formula, so none was compared.", "In a crystal of molecules, the gap in r²SCAN+rVV10 was typically 35 to 45% narrower than by G₀W₀ in our tests."], "values": {"formation_energy_eV_per_atom": -0.066, "energy_above_hull_meV_per_atom": 154, "cohesive_energy_eV_per_atom": 5.05, "band_gap_eV": 3.47, "gap_is_direct": true, "least_direct_gap_eV": 3.47, "density_g_per_cm3": 1.37, "volume_Å3_per_atom": 9.29, "magnetic_order": "none", "covalent_groups_of_non_metals_per_formula_unit": {"C17H16OS": 1}, "dimensions_of_bonding": 0, "is_polar": false, "nearest_neighbours_Å": {"C–H": 1.08, "C–O": 1.22, "C–C": 1.39, "C–S": 1.82}, "neighbours": {"C1 and C8": "2 H at 1.09 to 1.10 Å (108 to 109° apart) and 2 C at 1.50 to 1.54 Å (C–C–C 114 to 116°)", "C2, C3, C4, C10, C11, C12, C14, C15, C16 and C17": "1 H at 1.08 to 1.09 Å and 2 C at 1.39 to 1.40 Å (C–C–C 119 to 121°)", "C5 and C9": "3 C at 1.39 to 1.51 Å", "C6": "1 O at 1.22 Å and 2 C at 1.50 and 1.51 Å", "C7 and C13": "1 H at 1.09 to 1.10 Å, 2 C at 1.51 to 1.54 Å (C–C–C 110 to 115°) and 1 S at 1.82 to 1.83 Å", "H1, H2, H3, H4, H5, H6, H7, H8, H9, H10, H11, H12, H13, H14, H15 and H16": "1 C at 1.08 to 1.10 Å", "O": "1 C at 1.22 Å", "S": "2 C at 1.82 and 1.83 Å (99° apart)"}, "lowest_mixture_of_other_formulas": [{"formula": "CH4", "space_group": "I-43m", "share_of_atoms": 0.5, "formation_energy_eV_per_atom": -0.258, "structure_is_from": "the Materials Project"}, {"formula": "C", "share_of_atoms": 0.386}, {"formula": "H2O", "space_group": "R-3", "share_of_atoms": 0.086, "formation_energy_eV_per_atom": -1.067, "structure_is_from": "the Materials Project"}, {"formula": "S", "share_of_atoms": 0.029}], "energy_above_that_mixture_meV_per_atom": 154}, "structure": {"cell": {"a": 5.704, "b": 9.487, "c": 12.901, "alpha": 101.99, "beta": 94.59, "gamma": 105.69}, "sites": [["C", "2i", -0.0062, 0.4865, 0.3204], ["C", "2i", -0.0058, 0.9057, 0.7532], ["C", "2i", 0.0006, 0.2679, 0.9771], ["C", "2i", 0.0411, 0.3879, 0.0657], ["C", "2i", 0.053, 0.1106, 0.663], ["C", "2i", 0.0605, 0.6095, 0.4218], ["C", "2i", 0.0937, 0.4648, 0.7787], ["C", "2i", 0.1231, 0.3063, 0.5487], ["C", "2i", 0.1497, 0.5932, 0.8769], ["C", "2i", 0.1443, 0.0349, 0.7314], ["C", "2i", 0.1949, 0.945, 0.3815], ["C", "2i", 0.2327, 0.8346, 0.056], ["C", "2i", 0.2275, 0.2464, 0.6378], ["C", "2i", 0.2522, 0.1499, 0.2931], ["C", "2i", 0.3465, 0.0743, 0.3595], ["C", "2i", 0.383, 0.6964, 0.9106], ["C", "2i", 0.4244, 0.8158, 0.9998], ["H", "2i", 0.0529, 0.6292, 0.2086], ["H", "2i", 0.0394, 0.2148, 0.4779], ["H", "2i", 0.0695, 0.8482, 0.8059], ["H", "2i", 0.1541, 0.6069, 0.6667], ["H", "2i", 0.1552, 0.4477, 0.3072], ["H", "2i", 0.1503, 0.2568, 0.9323], ["H", "2i", 0.2213, 0.4704, 0.0889], ["H", "2i", 0.2641, 0.9279, 0.1254], ["H", "2i", 0.278, 0.3859, 0.5265], ["H", "2i", 0.2709, 0.8902, 0.4358], ["H", "2i", 0.3362, 0.0783, 0.7674], ["H", "2i", 0.3699, 0.2527, 0.2789], ["H", "2i", 0.3895, 0.2154, 0.6129], ["H", "2i", 0.3929, 0.1053, 0.9752], ["H", "2i", 0.5349, 0.6832, 0.8681], ["H", "2i", 0.5375, 0.1186, 0.396], ["O", "2i", 0.254, 0.6359, 0.4803], ["S", "2i", 0.3616, 0.3984, 0.7581]], "relaxed_in": "r²SCAN+rVV10", "before_relaxation": {"source": "a measured one from the Crystallography Open Database", "space_group": "P-1", "cell": {"a": 5.909, "b": 9.706, "c": 13.184, "alpha": 102.02, "beta": 94.39, "gamma": 106.39}, "sites": [["C", "2i", 0.0013, 0.4938, 0.3225], ["C", "2i", 0.0074, 0.9174, 0.7538], ["C", "2i", 0.0099, 0.2767, 0.9878], ["C", "2i", 0.048, 0.3936, 0.0745], ["C", "2i", 0.0566, 0.115, 0.6648], ["C", "2i", 0.0609, 0.6159, 0.4216], ["C", "2i", 0.0843, 0.4616, 0.7747], ["C", "2i", 0.1184, 0.3052, 0.5512], ["C", "2i", 0.1367, 0.5887, 0.871], ["C", "2i", 0.1495, 0.043, 0.7309], ["C", "2i", 0.1821, 0.9438, 0.3759], ["C", "2i", 0.2124, 0.8218, 0.0458], ["C", "2i", 0.2211, 0.2497, 0.639], ["C", "2i", 0.2281, 0.1395, 0.2873], ["C", "2i", 0.3244, 0.0708, 0.352], ["C", "2i", 0.3599, 0.6894, 0.9058], ["C", "2i", 0.3974, 0.8052, 0.993], ["H", "2i", 0.043, 0.628, 0.214], ["H", "2i", 0.049, 0.222, 0.489], ["H", "2i", 0.07, 0.879, 0.798], ["H", "2i", 0.124, 0.585, 0.668], ["H", "2i", 0.134, 0.46, 0.313], ["H", "2i", 0.141, 0.27, 0.951], ["H", "2i", 0.205, 0.466, 0.094], ["H", "2i", 0.238, 0.901, 0.108], ["H", "2i", 0.247, 0.376, 0.534], ["H", "2i", 0.26, 0.903, 0.422], ["H", "2i", 0.313, 0.09, 0.755], ["H", "2i", 0.345, 0.234, 0.273], ["H", "2i", 0.366, 0.23, 0.623], ["H", "2i", 0.446, 0.131, 0.984], ["H", "2i", 0.486, 0.679, 0.874], ["H", "2i", 0.49, 0.11, 0.382], ["O", "2i", 0.2468, 0.6448, 0.4787], ["S", "2i", 0.3451, 0.401, 0.7561]]}}, "measured": ["Measured at an unlisted temperature: a = 5.909 Å, b = 9.706 Å, c = 13.184 Å, α = 102.02°, β = 94.39° and γ = 106.39° (Narasimhamurthy et al., Acta Crystallographica C, 2003; COD 2013561). The relaxed volume is 7.3% smaller. In the measured cell, the relaxed fractional coordinates put every atom but H within 0.18 Å of its measured place, and every H within 0.34 Å. A measured place of H is often rough, above all where it was found with X-rays, which hardly see H and put it too near the atom that it is bonded to."], "notes_on_the_results": {"notes": ["DFT reaches this structure both by itself and after a learned potential has taken the relaxation's first steps. No distortion of lower symmetry was looked for, except any that an order of spins or orbitals brings, so the crystal may be unstable against one.", "Its volume ends 7% smaller than in the measured structure from which it began. The calculation leaves out thermal and zero-point expansion.", "The strongest bonds, judged by their lengths, form separate C₁₇H₁₆OS groups, and the shortest contact between those is H–H at 2.17 Å. Between atoms other than H it is C–C at 3.09 Å.", "No moments survive from a start with parallel spins.", "The band gap is direct, at the zone-boundary point k = (0.5, −0.5, 0). The valence bands are as high at the zone-boundary point k = (0.5, 0, −0.5), to within 0.01 eV. Here k is in the reciprocal axes of the conventional cell."]}, "run_times": {"relaxation_and_ground_state": ["The learned potential PET-MAD, first guess at the structure, which DFT may not use (70 atoms): 46 s on 4 vCPUs (Intel Xeon).", "r²SCAN+rVV10 single point, 2 runs (70 atoms, 16 k-points, spin-polarised): 16 to 18 s each on 16 vCPUs.", "r²SCAN+rVV10 relaxation, 3 runs (70 atoms): from 18 s (12 k-points, 10 steps) to 41 s (16 k-points, 14 steps) on 16 vCPUs (AMD EPYC), summing to 80 s.", "r²SCAN+rVV10 single point with band energies, 2 runs (70 atoms, 16 k-points): 15 s (bands at 24 k-points) and 22 s (bands at 54 k-points) on 16 vCPUs (AMD EPYC).", "Together these used 43 vCPU-minutes."]}}